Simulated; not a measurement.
{"formula": "Sr2CaAg3", "space_group": "P-3m1", "property": "electric field gradients and quadrupole couplings", "method": {"name": "r²SCAN", "program": "dft", "known_error": "In our tests on 74 crystals, 83 quadrupole couplings of various elements lay typically 10% from the measured ones, and within 25% four times in five, though small ones can be far off."}, "notes": ["The gradients are for atoms at rest. Vzz is the tensor's principal value of largest size. A coupling is the size of eQVzz/h, for the isotope's tabulated quadrupole moment Q (Stone, IAEA, INDC(NDS)-0833, 2021). A site's number counts its element's sites in the structure's order."], "caution": "Some of these results are doubtful; see the notes after them.", "structure": {"cell": {"a": 5.418, "c": 13.293}, "sites": [["Sr", "1a", 0, 0, 0], ["Sr", "1b", 0, 0, 0.5], ["Sr", "2d", "1/3", "2/3", 0.1714], ["Ca", "2d", "1/3", "2/3", 0.6642], ["Ag", "2c", 0, 0, 0.2555], ["Ag", "2d", "1/3", "2/3", 0.418], ["Ag", "2d", "1/3", "2/3", 0.9096]], "relaxed_in": "r²SCAN", "starting_structure": "a calculated one from the Alexandria database"}, "values": {"sites": {"Sr1": {"Vzz_1e21_V_per_m2": 0.34, "asymmetry": 0.0, "isotope": "87Sr", "quadrupole_coupling_size_MHz": 2.52, "highest_NQR_line_MHz": 0.421}, "Sr2": {"Vzz_1e21_V_per_m2": null}, "Sr3": {"Vzz_1e21_V_per_m2": 0.26, "asymmetry": 0.0, "isotope": "87Sr", "quadrupole_coupling_size_MHz": 1.92, "highest_NQR_line_MHz": 0.321}, "Ca": {"Vzz_1e21_V_per_m2": -0.15, "asymmetry": 0.0, "Vzz_axis": "along c (towards a neighbouring Ag)", "isotope": "43Ca", "quadrupole_coupling_size_MHz": 0.15, "highest_NQR_line_MHz": 0.032}, "Ag1": {"Vzz_1e21_V_per_m2": 1.9, "asymmetry": 0.0}, "Ag2": {"Vzz_1e21_V_per_m2": 0.98, "asymmetry": 0.0}, "Ag3": {"Vzz_1e21_V_per_m2": -2.75, "asymmetry": 0.0}}}, "ground_state": {"method": "r²SCAN", "program": "dft", "energy_above_hull_meV_per_atom": 63, "magnetic_order": "none"}, "notes_on_the_results": {"notes": ["In 10²¹ V/m², Vzz comes out as +0.28 (asymmetry 0.00) at Sr2. That isn't given as a value, since it changes much with the k-points.", "At Ca, a coarser mesh of k-points changes the gradient by 13%.", "At Sr1, Sr3, Ag1, Ag2 and Ag3, a coarser mesh of k-points may change the gradient by up to a quarter, or by 0.04 × 10²¹ V/m² where it is small."]}, "run_times": {"this_property": ["r²SCAN single point with electric field gradients (12 atoms, 576 k-points): 16 s on 16 vCPUs (Intel Xeon).", "r²SCAN single point with electric field gradients (12 atoms, 243 k-points): 29 s on 4 vCPUs (Intel Xeon).", "Together these used 6.2 vCPU-minutes."]}}